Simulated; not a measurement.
{"formula": "SrAgScSe2S", "space_group": "Cmcm", "property": "elastic stiffness", "method": {"name": "r²SCAN, from the stresses under strains of about 1% with the atoms relaxed, at 0 K", "program": "dft", "known_error": "In our tests of r²SCAN on semiconductors and insulators without moments, the bulk modulus was typically 6% from the measured one (167 crystals), and the shear modulus 4%, mostly too high (57)."}, "notes": ["The constants are the independent ones, in Voigt's notation, with x along a and y in the plane of a and b.", "The first three moduli are a polycrystal's, as Hill's means of Reuss's and Voigt's bounds, and they give the sound speeds and the Debye temperature. The hydrostatic bulk modulus is a single crystal's, in the limit of zero pressure. The minimum conductivity is Cahill's estimate of what vibrations alone would carry in the same solid fully disordered, at high temperature, and isn't the crystal's.", "An elastically stable crystal can still have unstable vibrations.", "The remaining notes are on the crystal's structure and ground state.", "r²SCAN puts Cu's and Ag's filled d levels too high, so such a compound's gap is typically 0.6 to 1.1 eV too narrow, and can close."], "structure": {"cell": {"a": 4.052, "b": 13.466, "c": 10.151}, "sites": [["Ag", "4c", 0, 0.4721, 0.25], ["Sr", "4c", 0, 0.744, 0.25], ["Sc", "4a", 0, 0, 0], ["Se", "8f", 0, 0.3619, 0.0443], ["S", "4c", 0, 0.0802, 0.25]], "relaxed_in": "r²SCAN", "starting_structure": "a calculated one from the Open Quantum Materials Database"}, "values": {"bulk_modulus_GPa": 56.6, "shear_modulus_GPa": 30.0, "young_modulus_GPa": 76.5, "poisson_ratio": 0.27, "elastically_stable": true, "elastic_constants_GPa": {"C11": 112, "C12": 33.7, "C13": 35.8, "C22": 91.1, "C23": 33.5, "C33": 102, "C44": 21.5, "C55": 28.8, "C66": 35.1}, "density_g_per_cm3": 5.16, "hydrostatic_bulk_modulus_GPa": 56.3, "bulk_modulus_bounds_GPa": [56.3, 56.8], "shear_modulus_bounds_GPa": [29.5, 30.5], "universal_anisotropy_index": 0.19, "bulk_over_shear_modulus": 1.89, "young_moduli_along_x_y_z_GPa": [93.0, 75.3, 84.5], "linear_compressibilities_along_x_y_z_per_TPa": [5.01, 7.02, 5.72], "longitudinal_sound_speed_km_per_s": 4.33, "transverse_sound_speed_km_per_s": 2.41, "mean_sound_speed_km_per_s": 2.68, "debye_temperature_K": 281, "minimum_lattice_thermal_conductivity_W_per_m_K": 0.63}, "ground_state": {"method": "r²SCAN", "program": "dft", "energy_above_hull_meV_per_atom": 68, "magnetic_order": "none"}, "run_times": {"this_property": ["r²SCAN relaxation in a fixed cell for the elastic constants, 7 runs (12 atoms, 80 k-points): from 8 s (1 step) to 20 s (5 steps) on 16 vCPUs, summing to 1.8 min."]}}